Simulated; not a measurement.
{"formula": "Ti4Rh7Ge6", "space_group": "Im-3m", "property": "relaxed structure and formation energy", "method": {"name": "r²SCAN", "program": "dft", "known_error": "On alloys and other crystals with few anions or none in our tests, it missed measured formation enthalpies by 0.05 eV per atom and volumes by 1.5% on average. Its competing phases and elements may have used any of our builds. Put on one zero, their energies agreed within 0.13 meV per atom in nine of ten, but about one magnetic run in fifty ended in another state."}, "notes": ["A learned potential took the relaxation's first steps, and DFT finished it. No distortion of lower symmetry was looked for, except any that an order of spins or orbitals brings, so the crystal may be unstable against one.", "The hull is built from a list of measured and predicted phases of these elements, in the same method. Most of those were relaxed by a learned potential and then loosely by DFT, which in a few left the potential's cell as it was.", "In our tests the cohesive energies of 22 transition metals missed by 0.4 eV per atom on average, and a compound carries its elements' errors in proportion.", "The states at the Fermi level are averaged over about 0.1 eV.", "A label such as Rh1 counts that element's sites, in the structure's order.", "The formation energy is relative to ω-Ti (lower in r²SCAN than its usual form), fcc Rh and diamond Ge.", "Our list of phases has no other structure of this formula, so none was compared."], "values": {"formation_energy_eV_per_atom": -0.729, "energy_above_hull_meV_per_atom": 39, "cohesive_energy_eV_per_atom": 5.44, "band_gap_eV": 0.0, "states_at_fermi_level_per_eV_per_atom": 0.33, "unenhanced_sommerfeld_coefficient_mJ_per_K2_per_mol_of_atoms": 0.77, "density_g_per_cm3": 8.84, "volume_Å3_per_atom": 14.9, "magnetic_order": "none", "dimensions_of_bonding": 3, "is_polar": false, "nearest_neighbours_Å": {"Rh–Ge": 2.48, "Ti–Rh": 2.82}, "neighbours": {"Ti": "6 Rh at 2.82 Å and 6 Ge at 2.86 Å [distorted cuboctahedron]", "Rh1": "6 Ge at 2.48 Å [octahedron]", "Rh2": "4 Ge at 2.50 Å, 4 Ti at 2.82 Å and 4 Rh at 2.82 Å [cuboctahedron]", "Ge": "5 Rh (1 at 2.48 and 4 at 2.50 Å) and 4 Ti at 2.86 Å"}, "shortest_distances_of_other_pairs_Å": {"Ge–Ge": 3.0, "Ti–Ti": 3.99}, "lowest_mixture_of_other_formulas": [{"formula": "TiRhGe", "space_group": "Ima2", "share_of_atoms": 0.529, "formation_energy_eV_per_atom": -0.833, "structure_is_from": "the Materials Project"}, {"formula": "RhGe", "space_group": "Pnma", "share_of_atoms": 0.235, "formation_energy_eV_per_atom": -0.558, "structure_is_from": "the Materials Project"}, {"formula": "Rh2TiGe", "space_group": "I4/mmm", "share_of_atoms": 0.235, "formation_energy_eV_per_atom": -0.831, "structure_is_from": "OQMD"}], "energy_above_that_mixture_meV_per_atom": 39}, "structure": {"cell": {"a": 7.971}, "sites": [["Ti", "8c", 0.25, 0.25, 0.25], ["Rh", "2a", 0, 0, 0], ["Rh", "12d", 0.25, 0, 0.5], ["Ge", "12e", 0.3117, 0, 0]], "relaxed_in": "r²SCAN", "before_relaxation": {"source": "a calculated one from the Alexandria database", "space_group": "Im-3m", "cell": {"a": 8.032}, "sites": [["Ti", "8c", 0.25, 0.25, 0.25], ["Rh", "2a", 0, 0, 0], ["Rh", "12d", 0.25, 0, 0.5], ["Ge", "12e", 0.3106, 0, 0]]}}, "notes_on_the_results": {"notes": ["The relaxed crystal is itself among the listed phases, one built by analogy with a form of Ti₄Co₇Ge₆.", "No lower state came from starting with parallel or opposed spins."]}, "run_times": {"relaxation_and_ground_state": ["The learned potential PET-MAD, first guess at the structure, which DFT may not use (17 atoms): 13 s on 4 vCPUs (Intel Xeon).", "r²SCAN single point, 7 runs (17 atoms): from 6 s (6×6×6 k-mesh, light settings) to 15 s (7×7×7 k-mesh) on 4 vCPUs, summing to 77 s.", "r²SCAN single point, 3 runs (spin-polarised, light settings): from 13 s (17 atoms, 5×5×5 k-mesh) to 60 s (34 atoms, 108 k-points) on 16 vCPUs (Intel Xeon), summing to 94 s.", "r²SCAN relaxation (17 atoms, 6×6×6 k-mesh, 4 steps): 5 s on 16 vCPUs (AMD EPYC).", "r²SCAN single point with band energies (17 atoms, 6×6×6 k-mesh, bands at 50 k-points): 10 s on 16 vCPUs (Intel Xeon).", "Together these used 35 vCPU-minutes."]}}